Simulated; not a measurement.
{"formula": "BaRh4As2", "space_group": "P4_2/mnm", "property": "electric field gradients and quadrupole couplings", "method": {"name": "r²SCAN", "program": "dft", "known_error": "In our tests on 74 crystals, 83 quadrupole couplings of various elements lay typically 10% from the measured ones, and within 25% four times in five, though small ones can be far off."}, "notes": ["The gradients are for atoms at rest. Vzz is the tensor's principal value of largest size. A coupling is the size of eQVzz/h, for the isotope's tabulated quadrupole moment Q (Stone, IAEA, INDC(NDS)-0833, 2021)."], "caution": "Some of these results are doubtful; see the notes after them.", "structure": {"cell": {"a": 8, "c": 3.826}, "sites": [["Ba", "2a", 0, 0, 0], ["Rh", "8i", 0.1568, 0.5787, 0], ["As", "4f", 0.2711, 0.2711, 0]], "relaxed_in": "r²SCAN", "starting_structure": "a guess, made by putting other elements into a known structure and scaling its cell"}, "values": {"sites": {"Ba": {"Vzz_1e21_V_per_m2": -9.71, "asymmetry": 0.57, "isotope": "137Ba", "quadrupole_coupling_size_MHz": 55.4, "highest_NQR_line_MHz": 29.2}, "Rh": {"Vzz_1e21_V_per_m2": -3.56, "asymmetry": 0.4}, "As": {"Vzz_1e21_V_per_m2": 3.33, "asymmetry": 0.88, "Vzz_axis": "at right angles to c", "isotope": "75As", "quadrupole_coupling_size_MHz": 25.0, "highest_NQR_line_MHz": 14.0}}}, "ground_state": {"method": "r²SCAN", "program": "dft", "energy_above_hull_meV_per_atom": 115, "magnetic_order": "none"}, "notes_on_the_results": {"notes": ["By Löwdin's projections, As's p orbital along the axis of Vzz holds 1.15 electrons, and the two across it 1.16 each on average. These counts move charge from anions to cations, so they compare only between sites with like neighbours, and to about 0.03 electron. In our tests an imbalance of under 0.2 electron followed the gradient poorly.", "At Ba and Rh, a coarser mesh of k-points may change the gradient by up to a quarter, or by 0.04 × 10²¹ V/m² where it is small.", "Where the asymmetry is near 1, Vzz's sign and axis say little."]}, "run_times": {"this_property": ["r²SCAN single point with electric field gradients (14 atoms, 792 k-points): 20 s on 16 vCPUs (Intel Xeon).", "r²SCAN single point with electric field gradients (14 atoms, 350 k-points): 51 s on 4 vCPUs (Intel Xeon).", "r²SCAN single point (14 atoms, 350 k-points): 77 s on 4 vCPUs (Intel Xeon).", "Together these used 14 vCPU-minutes."]}}